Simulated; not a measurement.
{"formula": "Sr2MgSi2O7", "space_group": "P-42_1m", "property": "phonon spectrum", "method": {"name": "harmonic phonons by finite displacements in r²SCAN", "program": "The DFT code for the forces and phonopy 4.13 for the interpolation, with our own scripts for the force constants and sums", "known_error": "In our tests of r²SCAN on insulators without moments, the highest optical frequency at Γ, without any longitudinal shift, was typically 1.3% from the measured one (91 crystals) and the entropy at 298 K 1.2% (62), with nine in ten within about 6 and 4%, but one soft polar mode was 30% too low."}, "notes": ["The force constants are from frozen waves at 9 distinct wavevectors, on a superlattice that is at least 16 Å across.", "The LO–TO splitting is from Born charges and ε∞ found by perturbation theory with r²SCAN.", "The optical frequencies at Γ are without the shift of the longitudinal modes.", "The sums over the modes are given whether or not the crystal survives to each temperature, and leave out anharmonicity and thermal expansion.", "An instability between the calculated wavevectors could be missed, as could a weak one to a uniform strain.", "The Debye temperature is that of a Debye spectrum with the same mean frequency, and can lie far from the usual one, which rests on the sound waves.", "The dispersion's lines are in the reciprocal axes of the conventional cell, and run from Γ up to the wave that doubles the primitive cell. A point with * is interpolated, which is least sure for the lowest branches, and can make a real mode imaginary. At ζ = 0 the longitudinal modes have their shift for that direction.", "The remaining notes are on the crystal's structure and ground state.", "The gap in r²SCAN is typically 20 to 30% too narrow, by our tests."], "caution": "The crystal's structure or ground state is in some doubt; see the notes after the results.", "structure": {"cell": {"a": 8.013, "c": 5.163}, "sites": [["Sr", "4e", 0.1653, 0.6653, 0.492], ["Mg", "2a", 0, 0, 0], ["Si", "4e", 0.3613, 0.8613, 0.0561], ["O", "2c", 0, 0.5, 0.8369], ["O", "4e", 0.3601, 0.8601, 0.7454], ["O", "8f", 0.0794, 0.1899, 0.8019]], "relaxed_in": "r²SCAN", "starting_structure": "a measured one from the Crystallography Open Database"}, "values": {"has_imaginary_modes": false, "highest_frequency_cm-1": 1076, "optical_frequencies_at_gamma_cm-1": [80, 88, 88, 100, 114, 128, 128, 135, 135, 152, 154, 163, 168, 168, 179, 195, 195, 203, 203, 206, 206, 212, 222, 222, 245, 251, 257, 280, 294, 307, 314, 314, 353, 353, 364, 386, 386, 436, 443, 460, 460, 469, 470, 484, 502, 502, 503, 567, 567, 588, 600, 600, 609, 649, 667, 841, 841, 902, 904, 918, 924, 924, 970, 970, 985, 991, 994, 1008, 1008], "highest_longitudinal_frequency_at_gamma_cm-1": 1076, "frequencies_at_zone_boundary_cm-1": {"X": [62, 62, 72, 72, 96, 96, 107, 107, 115, 115, 133, 133, 154, 154, 162, 162, 179, 179, 184, 184, 195, 195, 219, 219, 241, 241, 248, 248, 264, 264, 274, 274, 312, 312, 324, 324, 350, 350, 371, 371, 451, 451, 471, 471, 475, 475, 503, 503, 531, 531, 546, 546, 591, 591, 611, 611, 661, 661, 847, 847, 904, 904, 921, 921, 957, 957, 990, 990, 991, 991, 1019, 1019], "M": [79, 79, 87, 87, 94, 94, 98, 98, 110, 110, 140, 140, 148, 148, 150, 150, 169, 169, 204, 204, 206, 206, 207, 207, 221, 221, 256, 256, 270, 270, 289, 289, 312, 312, 317, 317, 326, 326, 399, 399, 450, 450, 465, 465, 484, 484, 489, 489, 532, 532, 546, 546, 577, 577, 616, 616, 669, 669, 849, 849, 906, 906, 919, 919, 953, 953, 989, 989, 990, 990, 1020, 1020], "Z": [83, 85, 85, 89, 105, 105, 108, 110, 110, 115, 115, 130, 131, 132, 144, 144, 147, 170, 170, 173, 193, 204, 204, 213, 222, 222, 227, 244, 245, 249, 286, 290, 322, 322, 334, 346, 357, 357, 397, 397, 432, 447, 464, 464, 476, 484, 487, 499, 499, 511, 562, 562, 584, 584, 592, 627, 657, 658, 842, 842, 904, 908, 923, 923, 931, 965, 988, 988, 1003, 1003, 1006, 1073], "R": [86, 86, 92, 92, 97, 97, 111, 111, 119, 119, 125, 125, 133, 133, 137, 137, 164, 164, 181, 181, 192, 192, 207, 207, 235, 235, 240, 240, 255, 255, 277, 277, 309, 309, 335, 335, 354, 354, 382, 382, 453, 453, 473, 473, 479, 479, 493, 493, 519, 519, 541, 541, 582, 582, 615, 615, 659, 659, 845, 845, 905, 905, 927, 927, 946, 946, 992, 992, 1001, 1001, 1037, 1037], "A": [87, 87, 94, 94, 94, 94, 107, 107, 118, 118, 119, 119, 134, 134, 152, 152, 172, 172, 189, 189, 195, 195, 198, 198, 211, 211, 240, 240, 274, 274, 292, 292, 305, 305, 328, 328, 341, 341, 387, 387, 454, 454, 466, 466, 482, 482, 500, 500, 510, 510, 543, 543, 583, 583, 611, 611, 664, 664, 849, 849, 906, 906, 919, 919, 953, 953, 995, 995, 1011, 1011, 1022, 1022]}, "dispersion_cm-1": {"(ζ, 0, 0)": {"ζ = 0": [0, 0, 0, 80, 88, 88, 100, 114, 128, 128, 135, 152, 154, 155, 163, 168, 171, 179, 195, 198, 203, 203, 206, 212, 216, 222, 243, 245, 251, 257, 280, 294, 307, 314, 314, 353, 354, 364, 386, 398, 436, 443, 460, 469, 470, 484, 501, 502, 503, 518, 567, 572, 588, 600, 602, 609, 649, 667, 841, 854, 902, 904, 918, 924, 954, 970, 985, 988, 991, 994, 1008, 1029], "ζ = 1/4*": [35, 40, 63, 82, 82, 89, 102, 107, 123, 127, 140, 144, 145, 155, 163, 164, 175, 181, 188, 192, 195, 202, 215, 217, 228, 232, 241, 252, 254, 260, 273, 292, 312, 312, 322, 330, 358, 359, 376, 379, 447, 447, 466, 470, 474, 487, 488, 508, 508, 526, 558, 562, 592, 594, 605, 612, 653, 666, 843, 852, 903, 904, 919, 923, 955, 964, 988, 988, 991, 993, 1012, 1026], "ζ = 1/2": [62, 62, 72, 72, 96, 96, 107, 107, 115, 115, 133, 133, 154, 154, 162, 162, 179, 179, 184, 184, 195, 195, 219, 219, 241, 241, 248, 248, 264, 264, 274, 274, 312, 312, 324, 324, 350, 350, 371, 371, 451, 451, 471, 471, 475, 475, 503, 503, 531, 531, 546, 546, 591, 591, 611, 611, 661, 661, 847, 847, 904, 904, 921, 921, 957, 957, 990, 990, 991, 991, 1019, 1019]}, "(ζ, ζ, 0)": {"ζ = 0": [0, 0, 0, 80, 88, 88, 100, 114, 128, 128, 135, 152, 154, 155, 163, 168, 171, 179, 195, 198, 203, 203, 206, 212, 216, 222, 243, 245, 251, 257, 280, 294, 307, 314, 314, 353, 354, 364, 386, 398, 436, 443, 460, 469, 470, 484, 501, 502, 503, 518, 567, 572, 588, 600, 602, 609, 649, 667, 841, 854, 902, 904, 918, 924, 954, 970, 985, 988, 991, 994, 1008, 1029], "ζ = 1/4*": [48, 51, 81, 87, 88, 94, 100, 103, 121, 122, 133, 138, 142, 154, 161, 167, 170, 175, 186, 199, 201, 208, 212, 212, 226, 231, 245, 254, 258, 262, 268, 293, 316, 317, 327, 328, 338, 351, 365, 400, 446, 451, 464, 472, 477, 483, 490, 501, 522, 526, 542, 563, 583, 591, 609, 615, 658, 669, 844, 852, 904, 904, 919, 922, 954, 960, 988, 989, 991, 992, 1014, 1024], "ζ = 1/2": [79, 79, 87, 87, 94, 94, 98, 98, 110, 110, 140, 140, 148, 148, 150, 150, 169, 169, 204, 204, 206, 206, 207, 207, 221, 221, 256, 256, 270, 270, 289, 289, 312, 312, 317, 317, 326, 326, 399, 399, 450, 450, 465, 465, 484, 484, 489, 489, 532, 532, 546, 546, 577, 577, 616, 616, 669, 669, 849, 849, 906, 906, 919, 919, 953, 953, 989, 989, 990, 990, 1020, 1020]}, "(0, 0, ζ)": {"ζ = 0": [0, 0, 0, 80, 88, 88, 100, 114, 128, 128, 135, 135, 152, 154, 168, 168, 178, 179, 195, 195, 203, 203, 206, 206, 222, 222, 232, 245, 251, 275, 280, 307, 311, 314, 314, 353, 353, 365, 386, 386, 436, 443, 460, 460, 469, 470, 486, 502, 502, 503, 567, 567, 588, 600, 600, 639, 649, 669, 841, 841, 902, 908, 918, 924, 924, 970, 970, 985, 991, 1008, 1008, 1076], "ζ = 1/4": [54, 54, 81, 94, 97, 97, 99, 112, 120, 120, 130, 130, 142, 147, 157, 157, 157, 163, 180, 180, 203, 204, 204, 208, 222, 222, 229, 244, 248, 265, 283, 298, 318, 318, 321, 356, 356, 358, 391, 391, 434, 445, 462, 462, 473, 475, 487, 500, 500, 507, 564, 564, 590, 592, 592, 633, 651, 665, 842, 842, 904, 908, 923, 923, 923, 976, 979, 979, 998, 1006, 1006, 1074], "ζ = 1/2": [83, 85, 85, 89, 105, 105, 108, 110, 110, 115, 115, 130, 131, 132, 144, 144, 147, 170, 170, 173, 193, 204, 204, 213, 222, 222, 227, 244, 245, 249, 286, 290, 322, 322, 334, 346, 357, 357, 397, 397, 432, 447, 464, 464, 476, 484, 487, 499, 499, 511, 562, 562, 584, 584, 592, 627, 657, 658, 842, 842, 904, 908, 923, 923, 931, 965, 988, 988, 1003, 1003, 1006, 1073]}}, "density_of_states": {"bin_width_cm-1": 100, "percent_of_modes": [8, 22, 15, 11, 10, 9, 5, 0, 3, 12, 5]}, "mean_frequency_cm-1": 431, "mean_frequency_by_element_cm-1": {"Sr": 133, "Mg": 369, "Si": 592, "O": 479}, "debye_temperature_of_the_mean_frequency_K": 827, "widest_gap_cm-1": 172, "branch_groups": [{"branches": 40, "range_cm-1": [0, 400], "kinetic_energy_percent": {"O": 50, "Sr": 30, "Si": 10}}, {"branches": 16, "range_cm-1": [432, 639], "kinetic_energy_percent": {"O": 72, "Si": 15, "Mg": 13}}, {"branches": 2, "range_cm-1": [649, 669], "kinetic_energy_percent": {"Si": 53, "O": 45}}, {"branches": 2, "range_cm-1": [841, 854], "kinetic_energy_percent": {"O": 87, "Si": 12}}, {"branches": 2, "range_cm-1": [902, 908], "kinetic_energy_percent": {"O": 77, "Si": 21}}, {"branches": 10, "range_cm-1": [918, 1076], "kinetic_energy_percent": {"O": 62, "Si": 38}}], "zero_point_energy_meV_per_atom": 80.1, "vibrational_free_energy_meV_per_atom": {"50 K": 80, "100 K": 78, "200 K": 69, "298 K": 54, "600 K": -28, "1000 K": -189}, "vibrational_entropy_J_per_K_mol_atoms": {"50 K": 1.3, "100 K": 4.9, "200 K": 12.3, "298 K": 18.5, "600 K": 32.5, "1000 K": 44.3}, "isochoric_heat_capacity_J_per_K_mol_atoms": {"50 K": 3.0, "100 K": 7.7, "200 K": 13.8, "298 K": 17.4, "600 K": 22.2, "1000 K": 23.8}, "isochoric_specific_heat_at_298_K_J_per_g_K": 0.568, "mean_on_site_force_constant_N_per_m": {"Sr": 112, "Mg": 233, "Si": 757, "O": 295}, "rms_displacement_along_one_axis_at_298_K_Å": {"Sr": 0.087, "Mg": 0.078, "Si": 0.07, "O": 0.094}, "rms_displacement_along_one_axis_at_0_K_Å": {"Sr": 0.041, "Mg": 0.05, "Si": 0.042, "O": 0.059}, "rms_displacement_by_axis_at_298_K_Å": {"Sr": {"c": 0.084, "perpendicular to c": 0.088}, "Mg": {"c": 0.085, "perpendicular to c": 0.074}, "Si": {"c": 0.068, "perpendicular to c": 0.071}, "O": {"c": 0.086, "perpendicular to c": 0.097}}}, "measured": ["Measured: highest zone-centre phonon 1006 cm⁻¹ (powder, FT-IR absorption in KBr discs).", "Measured: standard entropy 56.62 cal/(mol K) (298 K)."], "ground_state": {"method": "r²SCAN", "program": "dft", "energy_above_hull_meV_per_atom": 0, "magnetic_order": "none"}, "notes_on_the_results": {"notes": ["The zone's boundary is listed only where a wave doubles the cell. The softest mode there has 50% of its kinetic energy on Sr, 33% on O and 12% on Si. O moves furthest.", "The remaining notes are on the crystal's structure and ground state.", "Learned potentials relaxed some other structures of this formula and put them higher, and DFT didn't calculate them, so one may still be lower."]}, "run_times": {"this_property": ["r²SCAN single point, 23 runs (24 atoms, 32 k-points): 24 to 30 s each on 4 vCPUs (AMD EPYC), summing to 11 min.", "r²SCAN single point, 70 runs (48 atoms, 16 k-points): 15 to 32 s each on 16 vCPUs (AMD EPYC), summing to 21 min.", "r²SCAN single point, 40 runs (96 atoms): from 21 s to 43 s (both of those: 2×2×2 k-mesh) on 16 vCPUs (AMD EPYC), summing to 18 min.", "r²SCAN DFPT permittivity and Born charges with their ground state (24 atoms, 24 k-points, further k-points of its own for the field's response): 16 s on 16 vCPUs (AMD EPYC).", "phonopy, phonon spectrum and thermal properties from given force constants (24 atoms): 6 s on 4 vCPUs (AMD EPYC).", "phonopy, phonon density of states from given force constants (24 atoms): 3 s on 4 vCPUs (AMD EPYC).", "phonopy, phonon dispersion from given force constants (24 atoms): 3 s on 4 vCPUs (AMD EPYC).", "Together these used 11 vCPU-hours."]}}